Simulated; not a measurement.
{"formula": "YbGa5", "space_group": "I4/mmm", "property": "Seebeck coefficient against doping and temperature", "of": {"carriers": "electrons"}, "method": {"name": "Boltzmann equation at a constant relaxation time, on r²SCAN's bands with spin–orbit coupling", "program": "The DFT code and BoltzTraP2 26.3.1", "known_error": "In our tests on six undoped semimetals at 300 K, it had the wrong sign in four, and missed the measured coefficients by 9 to 177 μV/K. In later tests with the DFT code on ScAs and WSi₂, whose bands overlap by over 1 eV, it had the right signs, and missed their small coefficients by up to 7 μV/K. Our only test on a doped crystal whose bands overlap by over 0.1 eV in r²SCAN was Cu₃SbSe₄, which is really a semiconductor, and there it missed measured coefficients by up to 340 μV/K. Our checks add no k-points between the lines that a note describes, so a value can occasionally be off by several times what they show, above all where many bands cross near an edge, as in a supercell."}, "notes": ["Each mass is that of one parabolic band with as many electrons and the same conductivity or Seebeck coefficient. Those are of the electrons alone, and count the undoped crystal's own among them.", "The values without an axis are for grains of all orientations side by side.", "While one sign of carrier conducts, the coefficient depends on how the relaxation time changes with energy, and not on its length. The second set of values has scattering in proportion to the density of states, which in doped crystals missed measurements by more, nearly always falling short, and sometimes had the wrong sign. Among undoped semimetals it had the measured sign in CoSi, NbP, NbAs, TaAs and ScAs, but on r²SCAN's bands not in Fe₂VAl.", "Doping only moves the Fermi level in the static crystal's bands, which is crude at 10²¹ per cm³. Phonon drag and polarons are left out, and whether the crystal can be so doped or so heated isn't calculated.", "The remaining notes are on the crystal's structure and ground state.", "r²SCAN binds trivalent Yb too weakly, by about 0.6 eV for each Yb atom beyond its usual error, and divalent YbCl₂ by 0.4, in our tests against measurement. It also puts Yb's filled 4f levels too high, which narrows the gap of a compound of divalent Yb or closes it."], "caution": "Some of these results are doubtful; see the notes after them.", "values": {"net_doping_per_cm3": [1e+18, 1e+19, 1e+20, 1e+21], "seebeck_coefficient_microvolt_per_K": {"300 K": [-26, -26, -25, -11], "600 K": [-33, -33, -32, -20], "900 K": [-32, -32, -31, -24]}, "seebeck_coefficient_with_scattering_by_density_of_states_microvolt_per_K": {"300 K": [-31, -31, -30, -16], "600 K": [-46, -46, -45, -33], "900 K": [-49, -49, -49, -42]}, "seebeck_coefficient_by_axis_microvolt_per_K": {"a": {"300 K": [-27, -27, -25, -11], "600 K": [-33, -33, -32, -20], "900 K": [-31, -31, -30, -24]}, "c": {"300 K": [-21, -21, -20, -10], "600 K": [-34, -34, -33, -23], "900 K": [-37, -37, -36, -29]}}, "conductivity_over_relaxation_time_1e18_per_ohm_m_s": {"300 K": [310, 310, 320, 360], "600 K": [310, 310, 310, 340], "900 K": [320, 320, 320, 330]}, "conductivity_over_relaxation_time_by_axis_1e18_per_ohm_m_s": {"a": {"300 K": [420, 420, 430, 480], "600 K": [420, 420, 420, 450], "900 K": [420, 420, 420, 440]}, "c": {"300 K": [100, 100, 110, 120], "600 K": [100, 100, 100, 110], "900 K": [110, 110, 110, 110]}}, "undoped_seebeck_coefficient_microvolt_per_K": {"300 K": -26, "600 K": -33, "900 K": -32}, "undoped_seebeck_coefficient_with_scattering_by_density_of_states_microvolt_per_K": {"300 K": -31, "600 K": -46, "900 K": -49}, "undoped_seebeck_coefficient_by_axis_microvolt_per_K": {"a": {"300 K": -27, "600 K": -33, "900 K": -31}, "c": {"300 K": -21, "600 K": -34, "900 K": -37}}, "undoped_conductivity_over_relaxation_time_1e18_per_ohm_m_s": {"300 K": 310, "600 K": 310, "900 K": 320}, "undoped_conductivity_over_relaxation_time_by_axis_1e18_per_ohm_m_s": {"a": {"300 K": 420, "600 K": 420, "900 K": 420}, "c": {"300 K": 100, "600 K": 100, "900 K": 110}}, "undoped_carriers_of_each_sign_per_cm3": {"300 K": 3.3e+21, "600 K": 3.4e+21, "900 K": 3.7e+21}, "fermi_level_above_the_conduction_band_bottom_eV": {"300 K": [0.24, 0.24, 0.25, 0.29], "600 K": [0.26, 0.26, 0.27, 0.3], "900 K": [0.3, 0.3, 0.31, 0.34]}, "conductivity_mass_in_electron_masses": {"300 K": [1.2, 1.2, 1.2, 1.1], "600 K": [1.1, 1.1, 1.1, 0.99], "900 K": [0.91, 0.91, 0.91, 0.84]}, "seebeck_mass_in_electron_masses": {"300 K": [2.2, 2.2, 2.2, 2.2], "600 K": [2.6, 2.6, 2.6, 2.6], "900 K": [2.6, 2.6, 2.6, 2.6]}, "highest_power_factor_over_relaxation_time_1e10_W_per_m_K2_s": {"300 K": 22, "600 K": 34, "900 K": 32}, "doping_at_that_power_factor_per_cm3": {"300 K": 1e+17, "600 K": 1e+17, "900 K": 1e+17}, "seebeck_coefficient_at_that_power_factor_microvolt_per_K": {"300 K": -26, "600 K": -33, "900 K": -32}, "overlap_of_these_bands_eV": 0.97}, "structure": {"cell": {"a": 4.238, "c": 25.854}, "sites": [["Yb", "4e", 0, 0, 0.1472], ["Ga", "4d", 0, 0.5, 0.25], ["Ga", "4e", 0, 0, 0.3059], ["Ga", "4e", 0, 0, 0.3991], ["Ga", "8g", 0, 0.5, 0.0474]], "relaxed_in": "r²SCAN", "starting_structure": "a calculated one from the Materials Project"}, "ground_state": {"method": "r²SCAN", "program": "dft", "energy_above_hull_meV_per_atom": 5, "magnetic_order": "none"}, "notes_on_the_results": {"notes": ["Those differ slightly, which adds to the error of any difference between the runs, and can by itself fail a check.", "The undoped crystal's own electrons and holes change the coefficient by 10 μV/K or more up to 10²¹ per cm³ at 300 K, up to 10²¹ at 600 K and up to 10²¹ at 900 K, and the second set's often at heavier doping and lower temperature too. Those values hang on the overlap, and on giving electrons and holes the same relaxation time. r²SCAN can close a real gap.", "The bands have an overlap of 0.97 eV, against an overlap of 1.14 eV without spin–orbit coupling. A narrow gap or an overlap can change much with the method, and these results with it. r²SCAN puts empty f bands too low and filled ones too high, so these results would be unreliable if the narrow f bands of Yb lay near a band edge, which this calculation doesn't tell.", "The sums count the calculated bands' states within 1.2 eV of the band edges, with BoltzTraP2's limit on the Fermi function's argument (fd._FD_XMAX) set to 60. For the second set, our script finds the mean squared velocity at each energy in bins of 0.005 meV, on up to eight randomly shifted k-meshes.", "BoltzTraP2 interpolated the bands from 1,563 k-points that symmetry leaves distinct, and misses further points in and around the overlap by about 7 meV. The crystal's lattice planes lie up to 12.9 Å apart, so each k-point near a band edge was put on a line of 12 across the zone, at right angles to those planes. As a check, the sums were repeated with lines of half as many, and with a Fourier series that is smoother from one line to the next, and on a coarser mesh of the interpolated bands, each time with other random shifts. That changes the given tables of Seebeck coefficients and conductivities by 3% or less, with a coefficient's size taken as at least 86 μV/K and at most 500.", "If the real crystal has a gap, even HSE06 may leave it too narrow or closed, since the structure was relaxed without one, which can move the bonds that set it.", "The undoped values hang on the overlap, and the coefficient above all on the assumption that electrons and holes have the same relaxation time.", "The highest power factor is sought among the dopings of 10¹⁷ to 10²¹ per cm³ that give the coefficient the carriers' own sign, and leave the Fermi level within 0.5 eV of the overlap. At 300, 600 and 900 K it is still rising at one of those limits. At 300, 600 and 900 K its coefficient is under 100 μV/K in size, so the carriers' own conduction of heat would leave a poor thermoelectric.", "The remaining notes are on the crystal's structure and ground state.", "Spin–orbit coupling takes the ground state's density of states at the Fermi level from 0.29 to 0.43 per eV per atom."]}, "run_times": {"this_property": ["r²SCAN+SOC single point with band energies, 6 runs (12 atoms, 256 k-points): from 15 s (bands at 30 k-points) to 63 s (bands at 178 k-points) on 16 vCPUs (AMD EPYC), summing to 4.4 min.", "r²SCAN+SOC single point with band energies, 5 runs (12 atoms, 256 k-points): from 11 min (bands at 174 k-points) to 14 min (bands at 175 k-points) on 16 vCPUs (Intel Xeon), summing to 59 min.", "BoltzTraP2, band interpolation and Boltzmann transport, 4 runs (12 atoms, 21 bands): from 74 s to 2.1 min (both of those: 1,563 irreducible k-points) on 4 vCPUs (Intel Xeon), summing to 7.0 min.", "Together these used 17 vCPU-hours."]}}